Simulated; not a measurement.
{"formula": "MnScInTe3", "space_group": "Cmcm", "property": "effective masses", "method": {"name": "r²SCAN+rVV10 without spin–orbit coupling or phonons, as the bare bands' conductivity masses, averaged over each edge's carriers at 300 K", "program": "The DFT code and BoltzTraP2 26.3.1", "known_error": "We have no test on magnets, whose masses depend strongly on the functional."}, "notes": ["A carrier's mass is the harmonic mean over directions.", "The distance to the next band is the least at one k-point, among the states within 0.1 eV of the edge.", "The masses are averaged over magnetic domains.", "Spin–orbit coupling on its heavy atoms can change the masses markedly.", "The moments are held in their order, which a real crystal may have lost at 300 K. Another order, even of nearly the same energy, can halve or double a heavy mass.", "The remaining notes are on the crystal's structure and ground state.", "A non-collinear magnetic order, of which none was calculated, may be lower.", "Without a U, the gap in r²SCAN+rVV10 of a compound with moments on an open d shell can be several times too narrow.", "r²SCAN+rVV10 can choose the wrong magnetic order, or give one to a crystal that really has none."], "values": {"electron_mass_mₑ": 1.7, "electron_masses_by_direction_mₑ": {"along c": 1.2, "along b": 1.8, "along a": 2.5}, "electron_density_of_states_mass_mₑ": 5.6, "effective_density_of_conduction_states_at_300_K_per_cm3": 3.4e+20, "distance_to_the_next_conduction_band_of_its_spin_eV": 0.0, "hole_mass_mₑ": 0.62, "hole_masses_by_direction_mₑ": {"along a": 0.45, "along b": 0.56, "along c": 1.2}, "hole_density_of_states_mass_mₑ": 1.4, "effective_density_of_valence_states_at_300_K_per_cm3": 4e+19, "distance_to_the_next_valence_band_of_its_spin_eV": 0.19}, "structure": {"cell": {"a": 4.205, "b": 14.906, "c": 11.136}, "sites": [["Mn", "4c", 0, 0.4596, 0.25], ["Sc", "4a", 0, 0, 0], ["In", "4c", 0, 0.7565, 0.25], ["Te", "4c", 0, 0.0731, 0.25], ["Te", "8f", 0, 0.365, 0.0474]], "relaxed_in": "r²SCAN+rVV10", "starting_structure": "a calculated one from the Open Quantum Materials Database"}, "ground_state": {"method": "r²SCAN+rVV10", "program": "dft", "energy_above_hull_meV_per_atom": 37, "magnetic_order": "antiferromagnetic"}, "notes_on_the_results": {"notes": ["Two bands of one spin meet at the conduction bottom, to within 5 meV.", "The magnetic cell is twice as large as the crystal's primitive cell. That folds the bands, so the next band can be the same one, brought from another wavevector."]}, "run_times": {"this_property": ["r²SCAN+rVV10 single point with band energies, 7 runs (24 atoms, 60 k-points, spin-polarised): from 32 s (bands at 2 k-points) to 11 min (bands at 320 k-points) on 16 vCPUs (AMD EPYC), summing to 28 min.", "BoltzTraP2, band interpolation and Boltzmann transport (24 atoms, 18 bands, 699 irreducible k-points): 29 s on 4 vCPUs (AMD EPYC).", "Together these used 7.5 vCPU-hours."]}}